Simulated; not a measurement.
{"formula": "U6Fe16Si7", "space_group": "Fm-3m", "property": "magnetic ground state among collinear orders", "method": {"name": "r²SCAN", "program": "dft", "known_error": "On compounds of Ce, Yb and the actinides in our tests, it told rightly whether a magnet has a net moment or is an antiferromagnet in 29 of 41, and gave moments to 30 of 43 that have no magnetic order. Its competing phases and elements may have used any of our builds. Put on one zero, their energies agreed within 0.13 meV per atom in nine of ten, but about one magnetic run in fifty ended in another state."}, "notes": ["The moments are spins alone, and a site's is that within a sphere whose radius is about 0.4 of its atom's shortest bond.", "A label such as Fe1 counts that element's sites, in the structure's order.", "The values with spin–orbit coupling rest on a further run, with no atom moved and the spins started along c. All the others leave it out. A small change in an actinide's spin doesn't show that the coupling matters little.", "Moments that are too large can reverse the polarisation's sign, as they do in iron.", "r²SCAN puts the magnetic metals Cr, Fe and Co too low in energy beside many of their compounds, so one that has been made can seem unstable, most of all where that element is among its competing phases.", "A partly filled 5f shell has several states in r²SCAN, and a calculation can end in one that is up to 0.1 eV per atom above the lowest, with another gap and another ranking of the magnetic orders. In our tests, r²SCAN's volumes for metals with moments on uranium ran from 4% too small to 7% too large.", "The moments on uranium are the spins alone, without the orbital moment, which opposes the spin and is usually as large or larger. The real moments on uranium, and their order, may be quite different, and in many such metals they vanish.", "In our tests r²SCAN made most magnetic metals' net moments too large, a few by over half. A weak moment can be several times too large, and even a large one may not be real.", "DFT can miss strong correlation in the 5f bands of uranium, so the real states at the Fermi level may be quite different."], "caution": "Some of these results are doubtful; see the notes after them.", "values": {"magnetic_order": "ferrimagnetic", "kind_of_order_is_decided_in_this_method": true, "net_moment_μB_per_formula_unit": 20.26, "magnetisation_T": 0.56, "site_moments_μB": {"U": -2.09, "Fe1": 2.41, "Fe2": 2.37, "Si1": -0.03}, "spin_polarisation_at_fermi_level_percent": -31, "with_spin_orbit": {"sizes_of_spin_moments_μB": {"U": 1.94, "Fe": 2.37}, "net_spin_moment_μB_per_formula_unit": 20.93}, "without_it_on_the_same_k_points": {"sizes_of_spin_moments_μB": {"U": 2.09, "Fe": 2.41}, "net_spin_moment_μB_per_formula_unit": 20.64}, "list_of_orders": [{"order": "the ground state's order (spins opposed in none of the Fe2–Fe2 pairs at 2.54 Å, none of the Fe1–Fe2 pairs at 2.57 Å, all of the Fe1–U pairs at 2.82 Å and none of the U–U pairs at 3.62 Å)", "energy_meV_per_magnetic_atom": 0}, {"order": "spins opposed in none of the Fe2–Fe2 pairs at 2.54 Å, half of the Fe1–Fe2 pairs at 2.57 Å, all of the Fe1–U pairs at 2.82 Å and none of the U–U pairs at 3.62 Å", "energy_meV_per_magnetic_atom": 34}, {"order": "spins opposed in 1/3 of the Fe2–Fe2 pairs at 2.54 Å, 1/4 of the Fe1–Fe2 pairs at 2.57 Å, all of the Fe1–U pairs at 2.82 Å and none of the U–U pairs at 3.62 Å", "energy_meV_per_magnetic_atom": 37}]}, "structure": {"cell": {"a": 11.897}, "sites": [["U", "24e", 0.2847, 0, 0], ["Fe", "32f", 0.1225, 0.1225, 0.1225], ["Fe", "32f", 0.3256, 0.3256, 0.3256], ["Si", "4a", 0, 0, 0], ["Si", "24d", 0, 0.25, 0.25]], "relaxed_in": "r²SCAN", "starting_structure": "a calculated one from the Materials Project"}, "measured": ["Measurements find no magnetic order, by magnetic susceptibility (a Pauli paramagnet; Berthebaud et al., Journal of Solid State Chemistry, 2007)."], "ground_state": {"method": "r²SCAN", "program": "dft", "energy_above_hull_meV_per_atom": 61}, "notes_on_the_results": {"notes": ["By their coarse meshes of k-points, the list's energies can be several meV off.", "The polarisation is averaged over about 0.1 eV, and is negative since it favours the minority spin.", "Another structure of this formula, one from the Materials Project in space group Fm-3m too, with much the same sites but 2% smaller in volume, lies 6 meV per atom below the crystal.", "Spins are parallel out to 2.57 Å, and opposed in all of the Fe1–U pairs at 2.82 Å and in none of the Fe1–Fe1 pairs at 2.92 Å.", "This is the lowest state found from 85 collinear starts. The list's distances and energies, per U or Fe atom, are from rougher runs with fewer k-points, on the structure relaxed from parallel spins. Some spins of a parallel start turned over by themselves, so there is no relaxed parallel state to compare with. The list leaves out further states, from +39 up."]}}